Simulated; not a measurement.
{"formula": "NaCaTlPb", "space_group": "F-43m", "property": "Bader charges", "method": {"name": "r²SCAN, with Bader's analysis of the density", "program": "our DFT code", "known_error": "In our tests on over 100 crystals, our DFT code's and VASP's mean charges of an element differed by 0.01 e in the median, and by about 0.3 e at most, in perchlorates, where our DFT code's match a calculation with all the electrons."}, "notes": ["A Bader charge is not an oxidation state: in a salt it's usually smaller, and in an alloy it also counts how the atoms share the space.", "Our own script averages the atoms' charges, and gives any maximum of the density on a bond between two like atoms of a non-metal or metalloid to those atoms.", "Electrons between the atoms, as in an electride, count as an atom's unless the density has a maximum there.", "The values leave out spin–orbit coupling."], "caution": "The crystal's structure or ground state is in some doubt; see the notes after the results.", "values": {"mean_charges_e": {"Na": 0.79, "Ca": 1.32, "Tl": -0.7, "Pb": -1.41}, "mean_basin_volumes_Å3": {"Na": 9.9, "Ca": 16.0, "Tl": 39.6, "Pb": 47.9}}, "structure": {"cell": {"a": 7.682}, "sites": [["Na", "4a", 0, 0, 0], ["Ca", "4b", 0.5, 0.5, 0.5], ["Tl", "4c", 0.25, 0.25, 0.25], ["Pb", "4d", 0.75, 0.75, 0.75]], "relaxed_in": "r²SCAN", "starting_structure": "a calculated one from the Open Quantum Materials Database"}, "ground_state": {"method": "r²SCAN", "program": "our DFT code", "energy_above_hull_meV_per_atom": 0, "magnetic_order": "none"}, "notes_on_the_results": {"notes": ["The remaining notes are on the crystal's structure and ground state.", "The ground state's bands, in r²SCAN, touch or overlap only slightly, and that functional can close a real gap.", "Spin–orbit coupling takes the ground state's density of states at the Fermi level from 0.02 to 0.04 per eV per atom."]}, "run_times": {"this_property": ["Our DFT code, r²SCAN single point with Bader charges (4 atoms, 7×7×7 k-mesh): 6 s on 4 vCPUs (Intel Xeon)."]}}